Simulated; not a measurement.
{"formula": "C24H24N2O2", "space_group": "P-1", "property": "spin–orbit splittings at the band edges", "method": {"name": "r²SCAN with spin–orbit coupling", "program": "dft", "known_error": "In our tests on 11 semiconductors with no atom heavier than tellurium, r²SCAN's split-off energies were typically 5% under the measured ones (in Carrier and Wei, arXiv:cond-mat/0403409), while its gaps are usually too narrow, and its spin splittings have had only one test against measurement (Sakano et al., arXiv:1205.3005)."}, "notes": ["The bands, and so the gap, were made self-consistent with spin–orbit coupling, with no atom moved.", "The crystal has an inversion, which with time reversal keeps every level twofold, so no band's spins are split.", "Coordinates of k are in the reciprocal axes of the conventional cell."], "caution": "The crystal's structure or ground state is in some doubt; see the notes after the results.", "structure": {"cell": {"a": 4.513, "b": 9.186, "c": 11.889, "alpha": 104.78, "beta": 96.89, "gamma": 97.6}, "sites": [["C", "2i", 0.0017, 0.2577, 0.4558], ["C", "2i", 0.068, 0.3487, 0.296], ["C", "2i", 0.1164, 0.8261, 0.4707], ["C", "2i", 0.1186, 0.7647, 0.6588], ["C", "2i", 0.2576, 0.0121, 0.8144], ["C", "2i", 0.2683, 0.3829, 0.4927], ["C", "2i", 0.3117, 0.4384, 0.3956], ["C", "2i", 0.3731, 0.8778, 0.7352], ["C", "2i", 0.3953, 0.2617, 0.9735], ["C", "2i", 0.4121, 0.3862, 0.707], ["C", "2i", 0.4554, 0.4434, 0.6021], ["C", "2i", 0.4861, 0.87, 0.1038], ["H", "2i", 0.102, 0.9676, 0.8666], ["H", "2i", 0.1252, 0.0662, 0.7584], ["H", "2i", 0.1805, 0.3862, 0.7249], ["H", "2i", 0.2668, 0.3204, 0.9203], ["H", "2i", 0.242, 0.2208, 0.0276], ["H", "2i", 0.3294, 0.8274, 0.1563], ["H", "2i", 0.3539, 0.9251, 0.0482], ["H", "2i", 0.4203, 0.6548, 0.9675], ["H", "2i", 0.4333, 0.5444, 0.2149], ["H", "2i", 0.4518, 0.2682, 0.6902], ["H", "2i", 0.527, 0.9216, 0.6826], ["H", "2i", 0.4973, 0.822, 0.7924], ["O", "2i", 0.0179, 0.3629, 0.1971], ["N", "2i", 0.2179, 0.8947, 0.4109]], "relaxed_in": "r²SCAN+rVV10", "starting_structure": "a measured one from the Crystallography Open Database"}, "values": {"r²SCAN_gap_without_the_coupling_eV": 0.93, "r²SCAN_gap_with_the_coupling_eV": 0.93, "valence_top_at": "zone-boundary point k = (0.5, −0.5, 0)", "conduction_bottom_at": "zone-boundary point k = (0, 0, 0.5)", "valence_spin_splitting_meV": 0, "valence_spin_splitting_coefficient_α_eV_Å": 0, "conduction_spin_splitting_meV": 0, "conduction_spin_splitting_coefficient_α_eV_Å": 0}, "ground_state": {"method": "r²SCAN+rVV10", "program": "dft", "energy_above_hull_meV_per_atom": 193, "magnetic_order": "none"}, "notes_on_the_results": {"notes": ["Without the coupling, neither edge is a threefold level that lies clear of the other bands, so no split-off energy is given.", "The remaining notes are on the crystal's structure and ground state.", "Its volume ends 9% smaller than in the measured structure from which it began. The calculation leaves out thermal and zero-point expansion.", "In our tests on crystals of molecules, so narrow a gap in r²SCAN+rVV10 was typically 25 to 40% narrower than HSE06's, which may itself be too narrow."]}, "run_times": {"this_property": ["r²SCAN single point, 2 runs (52 atoms): 8 s (96 k-points) and 9 s (24 k-points) on 16 vCPUs.", "r²SCAN single point with band energies, 2 runs (52 atoms, 60 k-points): 7 s (bands at 30 k-points) and 48 s (bands at 188 k-points) on 16 vCPUs.", "r²SCAN+SOC single point with band energies (52 atoms, 36 k-points, with a search for the band edges over many further k-points): 38 s on 16 vCPUs (Intel Xeon).", "Together these used 29 vCPU-minutes."]}}